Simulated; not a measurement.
{"formula": "Fe2(SeO3)3", "space_group": "P6_3/m", "property": "relaxed structure and ground state", "method": {"name": "vdW-DF2", "program": "VASP 6.6.1", "in_general": "The crystal is relaxed with density functional theory in VASP, a plane-wave PAW code, using vdW-DF2, a nonlocal van der Waals functional, with spin. DFT starts from a learned potential's guess (PET-MAD or PET-OMat) where that lies near the starting structure, and from the starting structure too where the guess goes far. A few collinear magnetic orders are tried wherever a moment survives, and the relaxation keeps the starting symmetry unless such an order lowers it. All this is at 0 K, for perfectly ordered crystals, without zero-point energy, spin–orbit coupling or a Hubbard U. VASP gives the energies, forces and stresses, and our own optimiser moves the atoms and the cell, with the stress corrected for the finite cutoff.", "caveats": ["This functional's exchange is a GGA's, which makes a magnetic insulator's gap far too narrow, or closes it. In our test rev-vdW-DF2 gave NiCl₂ 1.0 eV, where HSE06 gave 4.2."]}, "notes": ["This functional's exchange is a GGA's, which makes a magnetic insulator's gap far too narrow, or closes it. In our test rev-vdW-DF2 gave NiCl₂ 1.0 eV, where HSE06 gave 4.2."], "structure": {"cell": {"a": 8.094, "c": 7.593}, "sites": [["Fe", "4f", "1/3", "2/3", 0.0442], ["Se", "6h", 0.3057, 0.0348, 0.25], ["O", "6h", 0.1181, 0.523, 0.25], ["O", "12i", 0.1858, 0.7679, 0.5702]], "relaxed_in": "vdW-DF2", "starting_structure": "a measured one from the Crystallography Open Database", "before_relaxation": {"space_group": "P6_3/m", "cell": {"a": 7.872, "c": 7.326}, "sites": [["Fe", "4f", "1/3", "2/3", 0.0461], ["Se", "6h", 0.3037, 0.0338, 0.25], ["O", "6h", 0.1197, 0.5204, 0.25], ["O", "12i", 0.1794, 0.7627, 0.5707]]}}, "values": {"volume_Å3_per_atom": 15.38, "density_g_per_cm3": 3.8, "formation_energy_eV_per_atom": -1.047, "band_gap_eV": 1.02, "least_direct_gap_eV": 1.07, "magnetic_order": "antiferromagnetic", "net_spin_moment_μB_per_formula_unit": 0.0, "largest_atomic_spin_moment_μB": 3.64}, "measured": ["Measured at an unlisted temperature: a = 7.872 Å and c = 7.326 Å (Kovrugin et al., The Journal of Physical Chemistry C, 2016; COD 1542288). The relaxed volume is 9.6% larger. In the measured cell, the relaxed fractional coordinates put every atom within 0.05 Å of its measured place."], "notes_on_the_results": {"notes": ["Relaxed Fe₂(SeO₃)₃: space group P6_3/m, 28 atoms in the primitive cell, 15.38 Å³ per atom, 3.80 g/cm³", "Neighbours: Fe has 6 O (3 at 1.96 and 3 at 2.19 Å) [FeO₆ octahedron, uneven bonds, angles 75 to 102°]. Se has 3 O (2 at 1.75 and 1 at 1.78 Å) [SeO₃ trigonal pyramid]. O1 has 1 Se at 1.78 Å and 2 Fe at 2.19 Å. O2 has 1 Se at 1.75 Å and 1 Fe at 1.96 Å (Se–O–Fe 142°). The shortest Fe–Fe distance is 3.13 Å.", "DFT ends in this structure both from the starting structure and from a learned potential's guess.", "Formation energy: −1.047 eV per atom, from ferromagnetic bcc Fe (space group Im-3m), trigonal Se (space group P3_121) and O₂ molecules.", "Magnetism: antiferromagnetic, with no net moment. Spins are opposed in all of the Fe–Fe pairs at 3.13 Å and in all at 4.47 Å. The spins form alternating (111) layers, 1.8 Å apart. The moments within atomic spheres, whose radii are about 0.4 of each atom's shortest bond and so grow with it, are Fe ±3.64, O2 ±0.11 μB.", "This is the lowest state found from ten collinear starts. On the structure relaxed from parallel spins, rougher runs with fewer k-points give the states these energies in meV per Fe, by the share of Fe–Fe pairs that are opposed: this order (all at 3.12 Å and none at 4.72 Å), −74; all at 3.12 Å and 1/3 at 4.72 Å, −69; all at 3.12 Å and 2/3 at 4.72 Å, −64; all at 3.12 Å and all at 4.72 Å, −59; parallel, 0. With each relaxed and with the full k-points, this state lies 76 meV per Fe below parallel spins. The list leaves out further states, from −44 up.", "Band gap (vdW-DF2): 1.02 eV, indirect, from a point near k = (0.35, 0.3, 0.11) to Γ. The least direct gap is 1.07 eV, at a point near k = (0.12, 0.09, 0.15). Here k is in the reciprocal axes of the conventional cell."]}, "run_times": {"this_calculation": ["The learned potential PET-OMat, first guess at the structure, which DFT may not use (28 atoms): 10 s on 4 vCPUs (AMD EPYC).", "VASP, vdW-DF2 single point, 17 runs: from 70 s (28 atoms, 3×3×3 k-mesh, light settings) to 21 min (56 atoms, 24 k-points, spin-polarised, light settings) on 32 vCPUs, summing to 2.2 h.", "The learned potential PET-OMat, finite-difference Hessian to precondition DFT's relaxation, 3 runs (28 atoms): 9 to 11 s each on 4 vCPUs, summing to 30 s.", "VASP, vdW-DF2 relaxation, 3 runs (28 atoms, 3×3×3 k-mesh, spin-polarised): from 11 min (5 steps) to 15 min (6 steps) on 32 vCPUs (AMD EPYC), summing to 37 min.", "VASP, vdW-DF2 single point with band energies (28 atoms, 4×4×4 k-mesh, bands at 226 k-points, spin-polarised): 63 min on 32 vCPUs (Intel Xeon).", "Together these used 123 vCPU-hours."]}}